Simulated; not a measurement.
{"formula": "GaAlF6", "space_group": "R-3", "property": "point defect", "of": {"defect": "interstitial H"}, "method": {"name": "r²SCAN supercell at one k-point, searched from several starting structures in PBEsol, relaxed in VASP, given its energies by single points in our DFT code, corrected for its size, and set against HSE06's band edges", "program": "VASP 6.6.1 for the supercells' structures, with our DFT code for their energies, our DFT code for the band edges and the permittivity, and pydefect 0.10.1 for the correction", "known_error": "Hydrogen's levels were 0.07 eV from measured ones on average in eight semiconductors, though in wide gaps it came out deep where a shallow state is also seen; formation energies were 0.5 eV off for Schottky and Frenkel pairs, nearly all in halides, and a like calculation of neutral oxygen vacancies was 0.8 eV off. All those tests but the oxygen vacancies' had VASP's energies for the supercells, and not our DFT code's. The cells weren't relaxed again in our DFT code, which would usually change the energies only slightly. A capture's relaxation and emission peak are more sensitive to that."}, "notes": ["Charges from +1 to −1 were calculated, in a supercell of 64 atoms whose images lie 9.8 Å apart. There, at one mean-value k-point, away from Γ, VASP relaxed ten defect structures with PBEsol, and then, with r²SCAN, the best at each charge that the defect held. A relaxation stops, often at its first step in the second functional, once it is predicted to gain under 4 meV more in the first or 8 meV in the second, and that gain is counted. One that runs out of steps may have up to 50 meV left. The size correction (after Kumagai and Oba) uses a static permittivity of 5.2 to 5.7 by axis.", "Only its likeliest places were calculated, so a lower one may have been missed. Only the nearest neighbours are listed, so longer bonds may be left out. HSE06 often makes so wide a gap too narrow, by a few tenths of an eV or, in the widest, by over 2 eV, so levels may lie further from one edge or both than is given, and one just inside the true gap may be missed. The edges' error also passes into the formation energies of charged states, and of those with a shallow or localised carrier.", "The remaining notes are on the crystal's structure and ground state.", "The gap of a halide in r²SCAN is typically 25 to 35% too narrow, by our tests."], "structure": {"cell": {"a": 4.903, "c": 12.792}, "sites": [["Ga", "3a", 0, 0, 0], ["Al", "3b", 0, 0, 0.5], ["F", "18f", 0.0082, 0.3986, 0.2481]], "relaxed_in": "r²SCAN", "starting_structure": "a calculated one from the Alexandria database"}, "values": {"host_band_gap_eV": 8.92, "stable_charges": [1, -1], "transition_levels": [{"charges": "+1/-1", "above_valence_band_eV": 6.85, "below_conduction_band_eV": 2.08}], "formation_energy_with_fermi_level_at_valence_band_top_eV": {"+1": -3.58, "0": 3.55, "-1": 10.11}, "formation_energy_with_fermi_level_in_mid_gap_eV": 0.88, "growth_for_these_energies": {"favours_the_defect": "most", "chemical_potentials_from_elements_at_0_K_eV": {"H": -0.71}, "in_equilibrium_with": ["H₂ gas at 1000 K and 1 bar"]}, "capture_of_a_carrier": {"charge_before": -1, "captures": "hole", "zero_phonon_line_eV": 6.56, "relaxation_energy_eV": 3.0, "mean_phonon_energy_meV": 74, "huang_rhys_factor": 40.4, "classical_barrier_to_nonradiative_capture_eV": 1.06, "emission_peak_if_radiative_eV": 3.56, "emission_width_at_300_K_eV": 1.18}}, "ground_state": {"method": "r²SCAN", "program": "our DFT code", "energy_above_hull_meV_per_atom": 4, "magnetic_order": "none"}, "notes_on_the_results": {"notes": ["Aligned by the mean electrostatic potential, HSE06's valence-band top lies 1.15 eV below r²SCAN's, and its conduction-band bottom 0.36 eV above r²SCAN's, whose gap is 7.41 eV with the supercell's settings. Unless it is said below, a deep level stays put while those edges move, so its depth changes by that edge's shift.", "The formation energies and levels are from single points in our DFT code with r²SCAN, at the same k-point, on the structures that VASP relaxed: the perfect cell's and the defect's at charges of +1, 0 and −1. The elements' energies are our DFT code's too, as the chemical potentials are. The structures, the spins, the orbitals that decide which states count and the relaxation that follows a capture are VASP's. So are r²SCAN's own gap and band edges above, and the energy by which the perfect crystal traps a carrier, which therefore compares only roughly with the energies here.", "The level (+1/−1) takes more than one electron at once (negative U), and there the charge 0 lies 0.28 eV higher.", "At a charge of +1, it has 2 F at 1.12 to 1.20 Å. At a charge of −1, it has 1 Ga at 1.52 Å.", "At a charge of −1 the defect can capture a hole from the valence-band top, which frees 6.56 eV. The atoms then move, by 5.6 amu^½ Å in mass-weighted distance, and give 3.00 eV to phonons, so the emission peaks at 3.56 eV. Of that relaxation, 0.64 eV is the correction for the cell's size, mostly for the ions' polarisation beyond it. The motion and its forces are only those within the cell. By the forces that set off that motion, the phonons' mean energy is 74 meV, and so the Huang–Rhys factor is 40. That makes the band 1.11 eV wide at half its height in the cold, and 1.18 eV at 300 K. The two states' parabolas cross 1.1 eV up, which is the classical barrier to capture without light. Any error in HSE06's gap passes into these energies. This capture is at the level (0/−1), 6.56 eV above the valence-band top and 2.36 eV below the conduction-band bottom. That isn't among the levels above, since the state at a charge of 0 misses being stable by 0.28 eV where it comes nearest. In that state, with one unpaired electron and 76% of the atoms' spin on one H, it has 3 F at 2.06 Å. Stiff modes rule the phonons' mean energy, so the Huang–Rhys factor is a lower bound. The hole is taken from its band's edge, though by this method it first traps itself in this crystal, by 1.74 eV, which would lower the zero-phonon line by as much. In our tests in GaN, this method's emission peaks were 0.15 to 0.9 eV too low.", "H₂ is taken as no richer than at 1000 K and 1 bar, and all else is at 0 K. Steam and hydrogen's other gaseous compounds are counted only as solids at 0 K, so in a crystal that hydrogen reduces easily the true formation energy is higher. With the Fermi level less than 3.58 eV above the valence-band top its energy is below zero, so it would form until it had pushed the Fermi level back."]}, "run_times": {"this_property": ["Our DFT code, r²SCAN single point (8 atoms, 100 k-points): 5 s on 4 vCPUs (AMD EPYC).", "Our DFT code, HSE06 single point with band energies (8 atoms, 4×4×4 k-mesh, bands at 1 k-point): 15 s on 16 vCPUs (AMD EPYC).", "Our DFT code, r²SCAN single point with band energies (8 atoms, 6×6×6 k-mesh, bands at 4 k-points): 6 s on 4 vCPUs (AMD EPYC).", "Our DFT code, r²SCAN DFPT Γ-point phonons, permittivity and Born charges with their ground state (8 atoms, 100 k-points, further k-points of its own for the field's response): 11 s on 16 vCPUs (AMD EPYC).", "pydefect, finite-size charge corrections, 12 runs: 2 to 3 s each on 4 vCPUs (Intel Xeon), summing to 25 s.", "Our DFT code, r²SCAN single point, 4 runs (1 k-point): from 11 s (64 atoms) to 56 s (65 atoms, spin-polarised) on 4 vCPUs (Intel Xeon), summing to 2.2 min.", "Its runs, timed or not, include those on the perfect crystal, and any on an element, but not those behind its hull of competing phases."]}}